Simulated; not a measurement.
{"formula": "TaMoSi", "space_group": "P-62m", "property": "optical response and colour of a metal", "method": {"name": "r²SCAN", "program": "dft", "known_error": "In our tests on 21 metals, its reflectance near 633 nm missed the measured one by 4 percentage points in the median, but by 19 to 28 in copper, TiN and AuAl₂, and in an earlier test by 38 in VN."}, "notes": ["The spectrum is that of independent particles, without local fields or spin–orbit coupling. The free electrons' damping isn't calculated, but taken as 0.1 eV. The transitions between bands are smeared by 0.1 eV, and their lifetimes, which would smooth peaks and dips, are left out.", "A reflectance is a flat surface's at normal incidence, and the colour is that of its mirror reflection in daylight. They and ε are means over polarisations. The film is free-standing and has that mean ε, and the sunlight is AM1.5G. The sphere is far smaller than the wavelength, and a value for a range is a mean over photon energy.", "The lowest plasmon is taken as the first energy at which ε₁ rises through zero with an ε₂ under 2, or under 5 if that zero is sharp. The strongest peak of energy loss can lie far higher. Over 8 eV ε₁ often grazes zero, so the plasmon can be many eV wide, and another zero could have counted. Its energy hasn't been tested against measurement."], "values": {"unscreened_plasma_energy_of_free_electrons_eV": 2.38, "least_unscreened_plasma_energy_over_polarisations_eV": 1.91, "polarisation_of_plasmon_and_onset": "along c", "lowest_plasmon_eV": 22.32, "interband_onset_eV": null, "reflectance_percent": {"450 nm": 55, "550 nm": 59, "633 nm": 55, "650 nm": 55}, "permittivity_at_633_nm": {"ε1": 18, "ε2": 31}, "interband_ε2": {"0.5 eV": 38, "0.75 eV": 30, "1 eV": 27, "1.25 eV": 21, "1.5 eV": 26, "2 eV": 30, "3 eV": 24, "5 eV": 12}, "colour_CIELAB": {"L*": 80, "a*": -3, "b*": 3, "C*": 4}, "sunlight_absorbed_by_an_opaque_piece_percent": 45, "daylight_through_a_10_nm_film_percent": 13, "width_of_hyperbolic_range_eV": 0.0, "absorption_of_a_small_sphere_in_water_um2_per_um3": {"400 to 700 nm": 8.0, "700 to 1350 nm": 3.0}, "mean_interband_ε2_from_800_to_2500_nm": 27}, "structure": {"cell": {"a": 6.912, "c": 3.314}, "sites": [["Ta", "3f", 0.402, 0, 0], ["Mo", "3g", 0.7407, 0, 0.5], ["Si", "1a", 0, 0, 0], ["Si", "2d", "1/3", "2/3", 0.5]], "relaxed_in": "r²SCAN", "starting_structure": "a calculated one from the Open Quantum Materials Database"}, "ground_state": {"method": "r²SCAN", "program": "dft", "energy_above_hull_meV_per_atom": 0, "magnetic_order": "none"}, "notes_on_the_results": {"notes": ["The free electrons' plasma energy is 2.38 eV (1.9 across c and 3.1 along c). The plasmon is given for light polarised along c, where the crystal conducts best. That polarisation's ε₁ first rises through zero at 0.45 eV, but with an ε₂ of 43 that is too damped to count as a plasmon. The lowest zero that is sharp, or has little loss, is the plasmon at 22.32 eV.", "Up to 8 eV, the mean ε₂ of the transitions between bands has a local peak of 33 at 2.2 eV. For light polarised along c, the ε₂ of the transitions between bands is already over 1 at 0.3 eV, the lowest energy that is looked at, so no onset is given. A clear window, in which it stays under 1 just above the plasmon, is looked for only where the plasmon lies under 5 eV.", "At 633 nm, by axis, ε is 18 + 37i across c and 17 + 18i along c. Depending on the polarisation, it reflects 59% across c and 47% along c, a contrast of 12 points.", "The absorption of a small sphere of it in water has no strong, clear peak between 0.5 and 5 eV, but rises to 44 μm² per μm³ by 5 eV. The sphere's plasmon needs ε₁ near −3.5 and a small ε₂.", "From 7.14 eV to 7.71 eV, ε₁ is negative for one polarisation and positive for another, and that is the widest of several such stretches. But to count as hyperbolic it has to be larger in size than ε₂ in both, and no such range is 0.05 eV wide. Within that stretch it comes nearest at 7.48 eV, where ε is −1.5 + 7.4i across c and 1.0 + 6.6i along c."]}, "run_times": {"this_property": ["r²SCAN single point with independent-particle optics (9 atoms, 637 k-points, 72 empty bands, k·p interpolation between the k-points): 17 min on 4 vCPUs (AMD EPYC)."]}}